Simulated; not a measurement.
{"fragment": "CH3O", "formula": "CH3O", "covered_by": "cod*, 2 in the cell, or 1.3 a nm²", "abbreviations": {"cod": "1,5-cyclooctadiene, C8H12"}, "face": "Ru(0001)", "about": "Part of a network of reactions for the thermal atomic layer deposition of Ru on itself. The slab was cut from the crystal at rev-vdW-DF2's lattice (a = 2.711, c = 4.276 Å), and is 6.4 Å thick, with its lowest 50% of atoms held. In rev-vdW-DF2's tests of this slab with Cl, CO and an adatom, a finer k-mesh than the energies' moved an energy of adsorption by up to 0.01 eV (0.5%), a wider cell (where the site was the same) by 0.01 eV (0.6%), and more held layers by 0.07 eV (3.3%), where the percentages are of those energies' mean size.", "method": "Plane-wave PAW DFT in our DFT code. rev-vdW-DF2 made the structures and vibrations, from starts that learned potentials proposed, and r²SCAN+rVV10, optB88-vdW and RPBE are single points on those structures. optB88-vdW is close kin to rev-vdW-DF2, so their agreement shows little. RPBE has no dispersion, so it binds large fragments too weakly, to the slab and to each other. A star marks what is adsorbed. Energies are electronic, with no zero-point energy unless they say so. PET-MAD ran with D3 dispersion. The slab is Ru100, with its lowest 50 atoms held, in a cell of 1.59 nm² by 25 Å, with a dipole correction. Its k-mesh is 2×2 shifted for structures and 3×3 shifted for energies, which are extrapolated from a Gaussian smearing of 0.2 eV. Each energy had a search for lower electronic states. rev-vdW-DF2's also tested for a magnet, and the other methods have spin only where it found one. In a bond or a structure the slab's atoms are marked (s) and the layer's (l), and z is from the slab's highest atom under the layer alone. Atoms count as bonded within 1.22 times the sum of their covalent radii plus 0.1 Å, and hollows of different stacking aren't told apart. Wavenumbers are with the slab held still, so by the reduced mass the stretch of a bond to one of its atoms is too low, by up to about half where that atom is much the lighter. The layer is held still too, so the stretch of a heavy atom's bond to one of its light atoms can be several times too low. The layer's copies are spectators, and whatever the equation names is added to them. Every structure has that same count, which stay whole on the slab but are arranged anew, and its energy is taken against the layer alone, as its own search arranged it, which needn't be the lowest way. What is added can squeeze the spectators into the rest of a small cell, which can cost more than on a wide face at this coverage. Only a metal atom that is added, bare or in a complex, may bond to spectators, and not if one of its ligands is their like. Any other bond to one counts as another species, and so as another step. Whether such a layer would form, or last at a process's temperature, isn't tested here.", "the_layer_alone_in_rev-vdW-DF2": {"copies_by_their_bonds": {"C to 2 Ru (×4); H to 1 Ru (×4)": 1, "C to 1 Ru (×4); H to 1 Ru (×2)": 1}}, "known_errors": ["Against 9 binding energies of H, O and small molecules on Ru, Rh and Ir, derived from measurements, the mean absolute error was 0.33 eV (29% of the mean size) in rev-vdW-DF2, 0.49 (43%) in r²SCAN+rVV10, 0.33 (29%) in optB88-vdW and 0.29 (25%) in RPBE. In rev-vdW-DF2, all of them were too strong. RPBE's error is mostly that of NH₃ and two alkanes, which it binds too weakly or not at all. In rev-vdW-DF2, 7 differences between them of over 0.2 eV (0.61 on average) were 25% off, and 100% had the right sign. So rev-vdW-DF2 missed our pass mark (0.2 eV and 25%, with differences under 50% off and 85% right in sign). Trends between faces are barely tested. No measured case had a halogen, a precursor or a large ligand, or was on Mo or a compound.", "That check is of clean faces. Among spectators only two values were checked, water's binding among O on Ru and CO's barrier to burning among O on Rh (with 0.44 of a layer, against the measured 0.5), and the mean absolute error was 0.18 eV (20% of the mean size) in rev-vdW-DF2, 0.33 (37%) in r²SCAN+rVV10, 0.18 (21%) in optB88-vdW and 0.27 (30%) in RPBE. These are too few for a pass.", "A lower arrangement may exist. A fragment that is no step's reactant has seldom had such a start.", "Of 161 random states and tops on covered faces, a search twice as long from another seed found one lower by over 0.1 eV for 29 (18%), by 1.12 eV at most, and only a higher one for 25. It found one for 1 of the 2 that had none.", "In 14 random cases with no spin in the narrower cells, VASP's r²SCAN+rVV10 gave the saddles' heights over their two ends within 0.008 eV of this program's on average (1.0% of their mean size), and 0.04 eV at worst."], "search": "The learned potential PET-MAD relaxed 73 starts, and then 32 changes to the lowest. Some were set aside, as a spectator broke up (7 starts); it broke up (3 starts). Another learned potential relaxed the lowest again. DFT relaxed 4 of the proposed structures.", "reaction": "CH4(g) + H2O(g) → CH3O* + 1.5 H2(g)", "its_energy_eV": {"covered": {"rev-vdW-DF2": 0.47, "r²SCAN+rVV10": 0.46, "optB88-vdW": 0.38, "RPBE": 1.39, "range": "1.01 eV, 150% of their mean size (0.09 eV without RPBE)", "signs": "agree"}, "clean": {"rev-vdW-DF2": 0.34, "r²SCAN+rVV10": 0.32, "optB88-vdW": 0.28, "RPBE": 1.18}}, "rise_from_the_clean_face_eV": {"rev-vdW-DF2": 0.13, "r²SCAN+rVV10": 0.14, "optB88-vdW": 0.1, "RPBE": 0.21, "range": "0.11 eV, 76% of their mean size (0.04 eV without RPBE)", "signs": "agree"}, "in_rev-vdW-DF2": {"bonded": "O to 3 Ru", "bonded_on_the_clean_face": "O to 3 Ru", "bonds_to_the_slab_Å": {"O5–Ru(s)": [2.15, 2.17, 2.2]}, "own_bonds_Å": {"C1–H2": 1.1, "C1–H3": 1.1, "C1–H4": 1.1, "C1–O5": 1.43}, "bader_charge_e": -0.51, "bader_charges_e": {"C1": 0.49, "H2": 0.0, "H3": 0.01, "H4": 0.03, "O5": -1.04}, "work_function_eV": {"the_layer_alone": 3.68, "with_it": 3.48}, "wavenumbers_cm-1": "99 105 177 276 301 304 987 1117 1121 1394 1419 1427 2898 2969 2985", "to_the_nearest_spectators_Å": ["H2–H(l) 2.35", "H2–H(l) 2.50"], "structure_Å": "C1 0.00 0.00 2.46; H2 0.87 0.51 2.91; H3 -0.06 -1.04 2.82; H4 -0.92 0.54 2.73; O5 0.14 -0.01 1.04; Ru(s) -1.18 -0.81 -0.46; Ru(s) 1.52 -0.78 -0.49; Ru(s) 0.17 1.55 -0.47; H(l) 1.93 2.60 2.92; H(l) 2.63 -1.26 3.03"}, "notes": ["Some of the clean face's values are from a cell of another width."], "run_times": ["a search for a fragment's layers with the learned potential PET-MAD (260 atoms): 7,534 s on 16 vCPUs (AMD EPYC).", "anneals by molecular dynamics, and relaxations with a learned potential, and not DFT (140 atoms): 61 s on one shared H100.", "relaxations with a learned potential, and not DFT, 2 runs (140 to 145 atoms): 1 to 2 s each on one shared H100.", "rev-vdW-DF2 relaxation of a slab in our DFT code, 8 runs (140 to 145 atoms): 224 to 838 s each on 16 vCPUs (AMD EPYC, Intel Xeon).", "rev-vdW-DF2 single point on a slab in our DFT code, with a search for lower electronic states, 3 runs (140 to 145 atoms): 154 to 1,228 s each on 16 vCPUs (AMD EPYC, Intel Xeon).", "a search for a fragment's poses with the learned potential PET-MAD (105 atoms): 223 s on 16 vCPUs (Intel Xeon).", "a search for a fragment's poses among spectators with the learned potential PET-MAD (145 atoms): 490 s on 16 vCPUs (AMD EPYC).", "r²SCAN+rVV10 single point on a slab in our DFT code, with a search for lower electronic states, 2 runs (140 to 145 atoms): 341 to 619 s each on 16 vCPUs (AMD EPYC).", "optB88-vdW single point on a slab in our DFT code, with a search for lower electronic states, 2 runs (140 to 145 atoms): 165 to 166 s each on 16 vCPUs (AMD EPYC, Intel Xeon).", "RPBE single point on a slab in our DFT code, with a search for lower electronic states, 2 runs (140 to 145 atoms): 106 to 121 s each on 16 vCPUs (AMD EPYC).", "rev-vdW-DF2 force constants of an adsorbate by finite differences in our DFT code (145 atoms): 2,030 s on 16 vCPUs (Intel Xeon)."]}